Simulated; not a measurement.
{"step": "RhO(CH2CHCH2)* → Rh(CH2CHCH2)* + O*", "face": "Rh(100)", "about": "Part of a network of reactions for the thermal atomic layer deposition of Rh on itself. The slab was cut from the crystal at rev-vdW-DF2's lattice (a = 3.811 Å), and is 7.6 Å thick, with its lowest 60% of atoms held. In rev-vdW-DF2 its surface energy is 14% above that of the lowest face that was tried, (111). In rev-vdW-DF2's tests of this slab with Cl, CO and an adatom, a finer k-mesh than the energies' moved an energy of adsorption by up to 0.01 eV (0.6%), a wider cell (where the site was the same) by 0.007 eV (0.4%), and more held layers by 0.02 eV (1.1%), where the percentages are of those energies' mean size.", "method": "Plane-wave PAW DFT in our DFT code. rev-vdW-DF2 made the structures and vibrations, from starts that learned potentials proposed, and r²SCAN+rVV10, optB88-vdW and RPBE are single points on those structures. optB88-vdW is close kin to rev-vdW-DF2, so their agreement shows little, and RPBE has no dispersion, so it binds large fragments too weakly. A star marks what is adsorbed. Each fragment is alone in its cell on a clean face, where a film that grows is crowded and rough. Energies are electronic, with no zero-point energy unless they say so. The slab is Rh80, with its lowest 48 atoms held, in a cell of 1.16 nm² by 25 Å, with a dipole correction. Its k-mesh is 2×2 shifted for structures and 3×3 for energies, which are extrapolated from a Gaussian smearing of 0.2 eV. Each energy had a search for lower electronic states. rev-vdW-DF2's also tested for a magnet, and the other methods have spin only where it found one. Wavenumbers are with the slab held still, so by the reduced mass the stretch of a bond to one of its atoms is too low, by up to about half where that atom is much the lighter. Reactants and products are each at their lowest found, and apart, from runs that aren't among those timed here. Atoms count as bonded within 1.22 times the sum of their covalent radii plus 0.1 Å, and hollows of different stacking aren't told apart.", "search": "The learned potential PET-MAD began 18 scans and 40 guesses with the bonds half made, and refined the lowest, which it also tried at 24 other places. Another learned potential climbed from 32 copies of the lowest tops. DFT tried 3 of the lowest paths, and a lower one may exist. Moves between sites and conformers are taken to be faster than the step. One calculator jumped between all these structures, which is the likely cause of any warning on its trajectory's energy.", "known_errors": ["Against 15 barriers of small molecules on Ru, Rh, Ir and NiAl, derived from measurements (three are those of functionals that match molecular beams, one of them RPBE), the mean absolute error was 0.41 eV (46% of the mean size) in rev-vdW-DF2, 0.50 (55%) in r²SCAN+rVV10, 0.35 (39%) in optB88-vdW and 0.16 (18%) in RPBE. On average rev-vdW-DF2 put the 7 from the gas 0.56 eV (77%) too low, the 5 splittings on the surface 0.29 eV (31%) too low and the 3 recombinations 0.28 eV (22%) too high. In rev-vdW-DF2, 29 differences between them of over 0.2 eV (0.87 on average) were 58% off, and 86% had the right sign. So rev-vdW-DF2 missed our pass mark (0.2 eV and 25%, with differences under 50% off and 85% right in sign). RPBE met it. Trends between faces are barely tested. No measured case had a halogen, a precursor or a large ligand, or was on Mo or a silicide.", "In all 26 whole reactions that were checked against tabulated enthalpies (of metal halides, carbonyls and RuO₄), all four methods put the way from the gaseous precursor to the film too far uphill, by a mean 1.6 to 1.9 eV a molecule (47% to 57% of the mean size). Their spread doesn't show this error, and how it's shared among the steps is unknown.", "A random 162 steps were searched again on PET-MAD alone, about three times as hard and from another seed. In rev-vdW-DF2 its top was over 0.1 eV lower (about 14% of a typical barrier) in 24, and that much higher in 11. Only 10 of the lower ones were converged saddles that lead to the products, and those were at most 0.5 eV lower.", "As a test of the program alone, VASP made r²SCAN+rVV10 single points on the same structures for 1099 steps of smaller fragments without spin. Its barriers differed from our DFT code's by a mean 0.004 eV (0.6% of their mean size), and by at most 0.03."], "outcome": "The top is a saddle that was converged on DFT's forces, with a negative curvature along its mode. DFT relaxations from its two sides gave the structures before and after it. Those could stop at 0.05 eV/Å, so either may be a shelf and no true minimum.", "top_above_the_reactants_eV": {"rev-vdW-DF2": 0.21, "r²SCAN+rVV10": 0.23, "optB88-vdW": 0.18, "RPBE": 0.03, "range": "0.20 eV, 123% of their mean size (0.05 eV without RPBE)"}, "reaction_energy_eV": {"rev-vdW-DF2": -0.02, "r²SCAN+rVV10": 0.0, "optB88-vdW": -0.08, "RPBE": -0.18, "range": "0.18 eV, of values near zero (0.08 eV without RPBE)", "signs": "too near zero to tell"}, "rates": {"about": "By transition-state theory, at kT/h over the highest in free energy of the top and the two sides, with no tunnelling, diffusion or count of equivalent paths. Where two fragments meet, a constant is per site, and is to be multiplied by both coverages. The adsorbate's atoms vibrate harmonically on a rigid slab, with imaginary modes and those under 50 cm⁻¹ raised to that, which understates the entropy of what is loosely bound.", "°C": [200, 300, 400], "forward": {"rev-vdW-DF2_zero_point_change_to_the_top_eV": 0.0, "rev-vdW-DF2_prefactor_over_the_top_at_300_°C_per_s": "1.8e+13", "log10_rate_constant_per_s": {"rev-vdW-DF2": [11.0, 11.4, 11.7], "r²SCAN+rVV10": [10.8, 11.3, 11.6], "optB88-vdW": [11.3, 11.7, 12.0], "RPBE": [12.9, 13.0, 13.1], "range": [2.1, 1.7, 1.5], "range_without_RPBE": [0.5, 0.4, 0.4]}}, "backward": {"rev-vdW-DF2_zero_point_change_to_the_top_eV": 0.01, "rev-vdW-DF2_prefactor_over_the_top_at_300_°C_per_s": "2.4e+12", "log10_rate_constant_per_s": {"rev-vdW-DF2": [9.7, 10.2, 10.5], "r²SCAN+rVV10": [9.9, 10.3, 10.6], "optB88-vdW": [9.4, 10.0, 10.3], "RPBE": [10.0, 10.4, 10.7], "range": [0.6, 0.4, 0.4], "range_without_RPBE": [0.5, 0.3, 0.3]}}}, "in_rev-vdW-DF2": {"apart": {"RhO(CH2CHCH2)*": "Rh to 4 Rh; C to 1 Rh (×3); O to 2 Rh", "Rh(CH2CHCH2)*": "Rh to 4 Rh; C to 1 Rh (×2)", "O*": "O to 4 Rh"}, "along_the_path": {"before": {"eV_against_the_top_on_the_structures_mesh": -0.08, "parting_Rh1–O10_Å": 2.08, "bonded": "Rh to 4 Rh; C to 2 Rh; H to 1 Rh; O to 2 Rh"}, "top": {"eV_against_the_top_on_the_structures_mesh": 0.0, "parting_Rh1–O10_Å": 2.47, "bonded": "Rh to 4 Rh; C to 2 Rh; H to 1 Rh; O to 3 Rh"}, "after": {"eV_against_the_top_on_the_structures_mesh": -0.04, "parting_Rh1–O10_Å": 3.03, "bonded": "Rh to 4 Rh; C to 2 Rh; H to 1 Rh; O to 3 Rh"}}, "at_the_top": {"bonds_to_the_slab_Å": {"Rh1–Rh(s)": [2.55, 2.57, 2.57, 2.6], "C2–Rh(s)": [2.12, 2.5], "H4–Rh(s)": [1.99], "O10–Rh(s)": [2.02, 2.08, 2.35]}, "own_bonds_Å": {"Rh1–C5": 2.16, "C2–C5": 1.48, "Rh1–C7": 2.11, "C5–C7": 1.42}, "bader_charge_e": -0.76, "bader_charges_e": {"Rh1": 0.22, "C2": -0.15, "C5": -0.06, "C7": -0.12, "O10": -0.82}, "work_function_eV": {"clean": 5.37, "with_it": 4.73}, "d_band_centre_of_the_bonded_atoms_when_clean_eV": -1.69, "largest_move_of_a_slab_atom_Å": 0.18, "wavenumbers_cm-1": "112i 65 102 125 145 158 192 264 365 396 416 424 468 637 680 870 899 918 957 1098 1148 1198 1293 1378 1451 2509 2966 3001 3017 3087", "structure_Å": "Rh1 0.00 0.00 1.74; C2 1.52 -2.52 1.97; H3 2.53 -2.30 2.36; H4 1.40 -3.65 1.98; C5 0.42 -1.88 2.72; H6 -0.52 -2.44 2.77; C7 0.60 -0.79 3.61; H8 -0.15 -0.58 4.38; H9 1.61 -0.42 3.82; O10 -0.07 2.40 1.15; Rh(s) -1.42 1.34 0.08; Rh(s) -1.39 -1.38 0.03; Rh(s) 1.37 1.36 0.07; Rh(s) 1.42 -1.43 0.15; Rh(s) 1.36 -4.10 0.05; Rh(s) -1.34 4.02 0.03"}}, "run_times": ["a search for a fragment's poses with the learned potential PET-MAD (90 atoms): 1,268 s on 16 vCPUs (Intel Xeon).", "a search for a step's saddles with the learned potential PET-MAD (90 atoms): 631 s on 16 vCPUs (AMD EPYC).", "rev-vdW-DF2 search for a saddle and its ends in our DFT code, with the learned potential PET-MAD choosing the steps (90 atoms): 1,435 s on 16 vCPUs (Intel Xeon).", "rev-vdW-DF2 relaxation of a slab in our DFT code (80 atoms): 67 s on 16 vCPUs (Intel Xeon).", "rev-vdW-DF2 single point on a slab in our DFT code, with a search for lower electronic states, 3 runs (80 to 90 atoms): 36 to 557 s each on 16 vCPUs (AMD EPYC).", "r²SCAN+rVV10 single point on a slab in our DFT code, with a search for lower electronic states, 2 runs (80 to 90 atoms): 157 to 310 s each on 16 vCPUs (AMD EPYC, Intel Xeon).", "optB88-vdW single point on a slab in our DFT code, with a search for lower electronic states, 2 runs (80 to 90 atoms): 93 to 129 s each on 16 vCPUs (Intel Xeon).", "RPBE single point on a slab in our DFT code, with a search for lower electronic states, 2 runs (80 to 90 atoms): 153 to 233 s each on 16 vCPUs (Intel Xeon).", "searches for saddles and their ends with a learned potential, and not DFT (90 atoms): 17 s on one shared H100.", "rev-vdW-DF2 force constants of an adsorbate by finite differences in our DFT code, 2 runs (90 atoms): 587 to 605 s each on 16 vCPUs (AMD EPYC)."]}